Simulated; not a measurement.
{"formula": "Pd2Ge", "space_group": "P-62m", "property": "relaxed structure and ground state", "method": {"name": "r²SCAN", "program": "VASP 6.6.1", "in_general": "The crystal is relaxed with density functional theory in VASP, a plane-wave PAW code, using r²SCAN, a meta-GGA functional, with spin. DFT starts from a learned potential's guess (PET-MAD or PET-OMat) where that lies near the starting structure, and from the starting structure too where the guess goes far. A few collinear magnetic orders are tried wherever a moment survives, and the relaxation keeps the starting symmetry unless such an order lowers it. All this is at 0 K, for perfectly ordered crystals, without zero-point energy, spin–orbit coupling, a Hubbard U or long-range dispersion forces. VASP gives the energies, forces and stresses, and our own optimiser moves the atoms and the cell, with the stress corrected for the finite cutoff."}, "structure": {"cell": {"a": 6.661, "c": 3.529}, "sites": [["Pd", "3f", 0.3937, 0, 0], ["Pd", "3g", 0.7335, 0, 0.5], ["Ge", "1a", 0, 0, 0], ["Ge", "2d", "1/3", "2/3", 0.5]], "relaxed_in": "r²SCAN", "starting_structure": "a calculated one from the Materials Project", "before_relaxation": {"space_group": "P-62m", "cell": {"a": 6.693, "c": 3.498}, "sites": [["Pd", "3f", 0.3936, 0, 0], ["Pd", "3g", 0.7334, 0, 0.5], ["Ge", "1a", 0, 0, 0], ["Ge", "2d", "1/3", "2/3", 0.5]]}}, "values": {"volume_Å3_per_atom": 15.07, "density_g_per_cm3": 10.49, "formation_energy_eV_per_atom": -0.525, "cohesive_energy_eV_per_atom": 4.54, "band_gap_eV": 0.0, "magnetic_order": "none"}, "notes_on_the_results": {"notes": ["Relaxed Pd₂Ge: space group P-62m, 9 atoms in the primitive cell, 15.07 Å³ per atom, 10.49 g/cm³", "Neighbours: Pd1 has 5 Ge (1 at 2.62 and 4 at 2.70 Å) and 6 Pd (2 at 2.87 and 4 at 2.91 Å). Pd2 has 4 Ge (2 at 2.47 and 2 at 2.50 Å) and 8 Pd (2 at 2.87, 4 at 2.91 and 2 at 3.07 Å). Ge1 has 9 Pd (6 at 2.50 and 3 at 2.62 Å) [tricapped trigonal prism]. Ge2 has 9 Pd (3 at 2.47 and 6 at 2.70 Å). The shortest Ge–Ge distance is 3.53 Å.", "Formation energy: −0.525 eV per atom, from fcc Pd (space group Fm-3m, ferromagnetic in r²SCAN, unlike the real metal; the moments lower it by about 10 meV per atom) and Ge (space group Fd-3m).", "Cohesive energy: 4.54 eV per atom, from free atoms. The elements' own are Pd 4.09, Ge 3.87. These all leave out spin–orbit coupling, which usually lowers a free atom's energy more than a bound one's, and so would probably lower the crystal's cohesive energy by up to about 0.04 eV per atom.", "Magnetism: no moments. No lower state came from starting with parallel spins.", "Band gap (r²SCAN): none, so it is a metal. Its electrons could fill whole bands, but these overlap the next by at least 1.90 eV. The density of states at the Fermi level, averaged over about 0.1 eV, is 0.21 per eV per atom."]}, "run_times": {"this_calculation": ["VASP, r²SCAN single point, 4 runs (9 atoms): from 84 s (45 k-points, spin-polarised, light settings) to 4.1 min (225 k-points, spin-polarised, light settings) on 4 vCPUs (AMD EPYC), summing to 13 min.", "The learned potential PET-OMat, finite-difference Hessian to precondition DFT's relaxation, 2 runs (9 atoms): 15 s each on 4 vCPUs (AMD EPYC).", "VASP, r²SCAN relaxation, 2 runs (9 atoms): 3.5 min (396 k-points, 2 steps) and 3.6 min (225 k-points, 3 steps) on 16 vCPUs (AMD EPYC).", "VASP, r²SCAN single point with band energies (9 atoms, 396 k-points, bands at 98 k-points): 3.2 min on 16 vCPUs (Intel Xeon).", "Together these used 3.6 vCPU-hours."]}}